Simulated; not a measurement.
{"formula": "TiSn(PO4)2", "space_group": "P2_1/m", "property": "relaxed structure and formation energy", "method": {"name": "r²SCAN+rVV10", "program": "dft", "known_error": "On layered crystals in our tests, it missed measured formation enthalpies by 0.08 eV per atom and volumes by 1.9% on average. Its competing phases and elements may have used any of our builds. Put on one zero, their energies agreed within 0.13 meV per atom in nine of ten, but about one magnetic run in fifty ended in another state."}, "notes": ["DFT took every step of the relaxation. No distortion of lower symmetry was looked for, except any that an order of spins or orbitals brings, so the crystal may be unstable against one.", "The values with spin–orbit coupling rest on a further run, with no atom moved. All the others leave it out.", "The hull is built from a list of measured and predicted phases of these elements, in the same method. Most of those were relaxed by a learned potential and then loosely by DFT, which in a few left the potential's cell as it was.", "In our tests the cohesive energies of 22 transition metals missed by 0.4 eV per atom on average, and a compound carries its elements' errors in proportion.", "A label such as P1 counts that element's sites, in the structure's order.", "The gap in r²SCAN+rVV10 is typically 20 to 30% too narrow, by our tests."], "caution": "Some of these results are doubtful; see the notes after them.", "structure": {"cell": {"a": 4.938, "b": 6.234, "c": 10.35, "beta": 99.55}, "sites": [["Ti", "2e", 0.1577, 0.25, 0.2037], ["Sn", "2e", 0.2803, 0.25, 0.6764], ["P", "2e", 0.7972, 0.25, 0.38], ["P", "2e", 0.8794, 0.25, 0.8985], ["O", "2e", 0.1673, 0.25, 0.8654], ["O", "2e", 0.4865, 0.25, 0.331], ["O", "2e", 0.8607, 0.25, 0.5253], ["O", "2e", 0.901, 0.25, 0.05], ["O", "4f", 0.0642, 0.5674, 0.6899], ["O", "4f", 0.281, 0.5451, 0.1549]], "relaxed_in": "r²SCAN+rVV10", "before_relaxation": {"source": "a calculated one from the Materials Project", "space_group": "P2_1/m", "cell": {"a": 5.071, "b": 6.238, "c": 10.934, "beta": 91.68}, "sites": [["Ti", "2e", 0.0672, 0.25, 0.2047], ["Sn", "2e", 0.4638, 0.25, 0.7247], ["P", "2e", 0.6633, 0.25, 0.3682], ["P", "2e", 0.9487, 0.25, 0.912], ["O", "2e", 0.2459, 0.25, 0.8982], ["O", "2e", 0.3752, 0.25, 0.3102], ["O", "2e", 0.6674, 0.25, 0.5041], ["O", "2e", 0.8793, 0.25, 0.0503], ["O", "4f", 0.1756, 0.5636, 0.6953], ["O", "4f", 0.1915, 0.5511, 0.1511]]}}, "values": {"formation_energy_eV_per_atom": -2.471, "energy_above_hull_meV_per_atom": 68, "cohesive_energy_eV_per_atom": 5.66, "band_gap_eV": 2.17, "gap_is_direct": false, "least_direct_gap_eV": 2.24, "density_g_per_cm3": 3.77, "volume_Å3_per_atom": 13.09, "magnetic_order": "none", "formation_energy_with_spin_orbit_eV_per_atom": -2.468, "band_gap_with_spin_orbit_eV": 2.17, "least_direct_gap_with_spin_orbit_eV": 2.24, "dimensions_of_bonding": 3, "is_polar": false, "nearest_neighbours_Å": {"P–O": 1.48, "Ti–O": 1.86, "Sn–O": 2.12}, "neighbours": {"Ti": "6 O (1 at 1.86, 1 at 1.91 and 4 at 2.03 Å)", "Sn": "6 O (4 at 2.12 to 2.38 and 2 at 2.85 Å) [2 more O at 3.33 Å]", "P1 and P2": "4 O at 1.48 to 1.57 Å", "O1": "1 P at 1.52 Å and 1 Sn at 2.12 Å (P–O–Sn 127°)", "O2 and O4": "1 P at 1.53 to 1.55 Å and 1 Ti at 1.86 to 1.91 Å (P–O–Ti 142 to 156°)", "O3": "1 P at 1.48 Å and 1 Sn at 2.38 Å (P–O–Sn 133°)", "O5": "1 P at 1.57 Å, 1 Ti at 2.03 Å and 1 Sn at 2.26 Å", "O6": "1 P at 1.56 Å, 1 Ti at 2.03 Å (P–O–Ti 133°) and 1 Sn at 2.85 Å"}, "shortest_distances_of_other_pairs_Å": {"Sn–P": 3.18}, "lowest_mixture_of_other_formulas": [{"formula": "Ti4Sn(PO4)6", "space_group": "R-3", "share_of_atoms": 0.729, "formation_energy_eV_per_atom": -2.729, "structure_is_by_analogy": true}, {"formula": "Sn3(PO4)2", "space_group": "P2_1/c", "share_of_atoms": 0.271, "formation_energy_eV_per_atom": -2.028, "structure_is_from": "the Materials Project"}], "energy_above_that_mixture_meV_per_atom": 68}, "notes_on_the_results": {"notes": ["The crystal's relaxation moved far from the starting structure.", "Through its 6 O, Ti shares an edge with 1 P, and corners with 4 Sn and 4 P. Through its 6 O, Sn shares an edge with 1 P, and corners with 4 Ti and 4 P. Through its 4 O, P1 shares an edge with 1 Ti, and corners with 1 Ti and 3 Sn. Through its 4 O, P2 shares an edge with 1 Sn, and corners with 3 Ti and 1 Sn.", "The crystal's strongest bonds, judged by their lengths, formed layers before its relaxation, and now form a three-dimensional network. A bond that joins them, Sn–O, has shortened from 4.64 to 2.38 Å.", "The formation energy is relative to ω-Ti (lower in r²SCAN+rVV10 than its usual form), grey Sn, black P (measured enthalpies usually start from red P or else from white P, which lies higher) and O₂ molecules.", "No moments survive from a start with parallel spins.", "The band gap is indirect, from a point near k = (0.48, 0.47, −0.04) to the zone-boundary point k = (0.5, 0, −0.5). The least direct gap lies at a point near k = (0.5, 0.42, 0). Here k is in the reciprocal axes of the conventional cell."]}, "run_times": {"relaxation_and_ground_state": ["The learned potential PET-MAD, first guess at the structure, which DFT may not use (24 atoms): 18 s on 4 vCPUs (AMD EPYC).", "r²SCAN+rVV10 single point, 4 runs (24 atoms): from 9 s (120 k-points) to 11 s (30 k-points, spin-polarised) on 16 vCPUs (AMD EPYC), summing to 41 s.", "r²SCAN+rVV10 single point (24 atoms, 24 k-points): 11 s on 4 vCPUs (AMD EPYC).", "r²SCAN+rVV10 relaxation, 4 runs (24 atoms): from 5 s (24 k-points, 2 steps) to 17 s (16 k-points, 13 steps) on 16 vCPUs (AMD EPYC), summing to 44 s.", "r²SCAN+rVV10 single point with band energies, 4 runs (24 atoms, 30 k-points): from 8 s (bands at 22 k-points) to 13 s (bands at 100 k-points) on 16 vCPUs (AMD EPYC), summing to 40 s.", "r²SCAN+rVV10+SOC single point with band energies (24 atoms, 24 k-points, bands at 13 k-points): 14 s on 16 vCPUs (AMD EPYC).", "Together these used 39 vCPU-minutes."]}}